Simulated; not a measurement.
{"material": "amorphous Nb₂O₅", "defect": "Sc in place of Nb", "method": "These results are calculated by density functional theory, in the hybrid HSE06 unless a key names another functional. The film is modelled by 6 periodic cells, with no surface, which were chosen from 8 for a low energy and a wide gap. First the learned potential PET-MAD-S 1.6 quenched them from the melt at about 60 K/ps, with springs to keep hot anions from pairing. r²SCAN then aged each by keeping whichever of over 100 local disturbances lowered it, and r²SCAN+rVV10 relaxed it to zero stress. Plain r²SCAN then relaxed its atoms once more. Each site is a random Nb atom of a cell. The film only relaxes about the defect, and isn't melted or annealed with it, so an impurity that was there during growth may be bonded otherwise. Our plane-wave PAW DFT code relaxed each charge at fixed volume and spin, first in r²SCAN (500 eV) from distorted starts and from the neighbouring charges' structures, and then in HSE06 (450 eV) from the best of those, at Γ. Spin–orbit coupling and zero-point motion are left out. Charged cells have Kumagai and Oba's correction, and vertical levels that of Gake et al., both in our own code, with the film's dielectric constants from perturbation theory in r²SCAN, at Γ in one to three of its cells.", "known_error": "In our tests, mostly on vacancies, H and main-group guests in oxides and nitrides, a site's thermodynamic level in HSE06 moved by 0.05 eV in VASP at the same structures (root mean square), by 0.2 in a cell four times as large, and by 0.2 with 60% more starts, which moved a mean of six sites by 0.1. Most hardly moved, and a few by 1 eV or more. Those starts moved HSE06's vertical levels by 0.4 eV, and formation energies in both HSE06 and r²SCAN by 0.2, apart from two sites in Si₃N₄. Where we compared them, HSE06's gaps of such cells lay from about 1.5 eV under measured ones (SiO₂ and AlN) to about 1 over (Nb₂O₅), so whether a level near an edge is in a real film's gap isn't settled.", "check_against_measurements": "In HSE06, eleven vertical levels in amorphous oxides were 0.9 eV from measured absorption, photoemission and detrapping energies (root mean square), which misses our bar of 0.6, though an absorption also has the attraction that these leave out. The error in a change was 1.2 eV, against 2.1 for predicting none. HSE06's thermodynamic levels in two silicate glasses failed against redox potentials in melts: under 80% of pairs were in order, and changes were worse than predicting none. A melt compensates each charge and these cells don't, and the errors follow the defect's charge, by about 1 eV for each unit.", "warnings": ["Some of these results are doubtful; see the notes after them."], "definitions": "A level is the Fermi level at which two relaxed charges are equal in energy, whatever barrier lies between them. A vertical level keeps the atoms of its first charge, and has no attraction between electron and hole. Each method's edges are its own highest filled and lowest empty levels of the same cell with nothing added. They can be tail states, and they and the film's own traps can lie on the miscoordinated atoms that a fast quench leaves. U is the level at which a charge gains an electron less that at which it loses one. It is given only at sites where every carrier is on or beside the defect, and the spin on the Sc changes in both steps with no bond between anions made or broken, so its mean needn't be the difference of the mean levels. A carrier counts as spread if under about half of it lies in a sphere of 15 atoms' volume. So small a cell can't hold a shallow, hydrogen-like state. A state with no unpaired electron is spin-restricted. Each method has its own state of each charge, which is the lowest that it found, except that one with a spread carrier has to be 0.7 eV lower to count, and one with a carrier trapped elsewhere 0.5 eV. Charges that weren't tried can be lower, as the film itself can trap further carriers. A bond is any contact within 0.45 Å of the covalent radii's sum that no third atom bridges at over 80°. Formation energies have the Fermi level at the method's own valence edge, and exchange atoms with hcp Sc and bcc Nb. They leave out what the glass itself gained, where undoing the defect shows a gain. If the Sc held all the change, its formal valence would be the charge plus 5.", "charges_tried": ["0", "−1", "−2"], "sites": 6, "levels": [{"charges": "0/−1", "above_valence_edge_in_hse06_ev": {"mean": 2.42, "standard_deviation": 0.19, "sites": 6}, "below_conduction_edge_in_hse06_ev": {"mean": 1.89, "standard_deviation": 0.25, "sites": 6}, "above_valence_edge_by_site_in_hse06_ev": [2.35, 2.65, 2.09, 2.45, 2.45, 2.55], "above_valence_edge_where_all_carriers_are_on_or_beside_the_defect_in_hse06_ev": {"mean": 2.33, "standard_deviation": 0.17, "sites": 4}, "above_valence_edge_in_r2scan_ev": {"mean": 1.47, "standard_deviation": 0.19, "sites": 6}, "notes_on_hse06": ["At 4 of the 6 sites the spin changes on the atoms beside the Sc, and hardly on the Sc itself.", "At 2 of the 6 sites a carrier lies mainly on the film's atoms beyond the defect's first neighbours at charge 0, in a trap that the film has anyway or that the defect made."]}, {"charges": "−1/−2", "above_valence_edge_in_hse06_ev": {"mean": 1.14, "standard_deviation": 0.24, "sites": 6}, "below_conduction_edge_in_hse06_ev": {"mean": 3.17, "standard_deviation": 0.23, "sites": 6}, "above_valence_edge_by_site_in_hse06_ev": [0.89, 1.28, 1.34, 1.39, 1.14, 0.81], "above_valence_edge_in_r2scan_ev": {"mean": 0.48, "standard_deviation": 0.2, "sites": 6}, "notes_on_hse06": ["At all 6 sites the spin changes on the atoms beside the Sc, and hardly on the Sc itself."]}, {"charges": "0/−2", "above_valence_edge_in_hse06_ev": {"mean": 1.78, "standard_deviation": 0.14, "sites": 6}, "below_conduction_edge_in_hse06_ev": {"mean": 2.53, "standard_deviation": 0.17, "sites": 6}, "above_valence_edge_by_site_in_hse06_ev": [1.62, 1.96, 1.71, 1.92, 1.8, 1.68], "above_valence_edge_where_all_carriers_are_on_or_beside_the_defect_in_hse06_ev": {"mean": 1.76, "standard_deviation": 0.13, "sites": 4}, "above_valence_edge_in_r2scan_ev": {"mean": 0.98, "standard_deviation": 0.14, "sites": 6}, "notes_on_hse06": ["At 2 of the 6 sites a carrier lies mainly on the film's atoms beyond the defect's first neighbours at charge 0, in a trap that the film has anyway or that the defect made."]}], "vertical_levels": [{"from_charge": "−1", "to_charge": "−2", "above_valence_edge_in_hse06_ev": {"mean": 3.03, "standard_deviation": 0.42, "sites": 6}, "below_conduction_edge_in_hse06_ev": {"mean": 1.29, "standard_deviation": 0.4, "sites": 6}, "above_valence_edge_by_site_in_hse06_ev": [2.75, 3.1, 3.27, 3.58, 3.07, 2.38]}], "states_in_hse06": [{"charge": "0", "sites_by_where_its_carriers_lie": {"on or beside the defect": 4, "some trapped elsewhere in the film": 2}, "sites_where_it_is_the_lowest_of_the_charges_tried_somewhere_in_the_gap": 6, "sites_by_unpaired_electrons": {"0": 6}, "sites_with_a_new_bond_between_anions": {"O–O": 6}, "the_guests_spin_and_bonds_are_of": "the 4 of these sites with no carrier elsewhere", "bonds_of_the_added_Sc": {"O": {"mean_number": 6.2, "mean_length_angstrom": 2.16}}, "formation_energy_in_r2scan_ev": {"mean": 1.43, "standard_deviation": 0.15, "sites": 6}}, {"charge": "−1", "sites_by_where_its_carriers_lie": {"on or beside the defect": 6}, "sites_where_it_is_the_lowest_of_the_charges_tried_somewhere_in_the_gap": 0, "sites_by_unpaired_electrons": {"1": 6}, "sites_by_element_with_most_spin": {"O": 6}, "spin_on_the_added_Sc_where_the_state_has_unpaired_electrons": {"mean": -0.01, "standard_deviation": 0.0, "sites": 6}, "bonds_of_the_added_Sc": {"O": {"mean_number": 5.8, "mean_length_angstrom": 2.11}}, "formation_energy_in_r2scan_ev": {"mean": 2.9, "standard_deviation": 0.14, "sites": 6}}, {"charge": "−2", "sites_where_it_is_the_lowest_of_the_charges_tried_somewhere_in_the_gap": 6, "sites_by_unpaired_electrons": {"0": 6}, "bonds_of_the_added_Sc": {"O": {"mean_number": 5.8, "mean_length_angstrom": 2.12}}, "formation_energy_in_r2scan_ev": {"mean": 3.38, "standard_deviation": 0.21, "sites": 6}}], "film": {"cells": 6, "atoms_in_a_cell": {"Nb": 30, "O": 75}, "atoms_of_all_its_cells_by_number_of_bonds_in_r2scan": {"Nb": {"4": 2, "5": 55, "6": 112, "7": 11}, "O": {"1": 3, "2": 316, "3": 127, "4": 4}}, "density_in_r2scan_rvv10_g_per_cm3": 4.32, "static_dielectric_constant_in_r2scan": 28.46, "electronic_dielectric_constant_in_r2scan": 4.97, "gap_in_hse06_ev": 4.31, "gap_in_r2scan_ev": 3.21, "cells_found_to_trap_one_hole_stably_with_nothing_added_in_hse06": "6 of 6", "level_of_that_hole_above_valence_edge_in_hse06_ev": {"mean": 1.13, "standard_deviation": 0.15, "sites": 6}, "cells_found_to_trap_one_electron_stably_with_nothing_added_in_hse06": "6 of 6", "level_of_that_electron_above_valence_edge_in_hse06_ev": {"mean": 3.94, "standard_deviation": 0.12, "sites": 6}}, "notes_on_the_results": {"warnings": ["A later check found that this learned potential's quench tends to leave Nb₂O₅ too open. We haven't tested how that affects the defects."]}, "run_times": ["a batch of r²SCAN relaxations in our DFT code, 99 runs (105 atoms): 14 to 522 s each on 16 vCPUs (AMD EPYC).", "a batch of HSE06 relaxations in our DFT code, 44 runs (105 atoms): 58 to 1,097 s each on 16 vCPUs (AMD EPYC).", "a batch of HSE06 single points in our DFT code, 6 runs (105 atoms): 29 to 56 s each on 16 vCPUs (AMD EPYC)."]}